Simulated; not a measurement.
{"formula": "Ba7Au4O", "space_group": "C2/m", "property": "plasma frequency and Fermi velocity", "method": {"name": "r²SCAN", "program": "The DFT code and BoltzTraP2 26.3.1", "known_error": "In our tests on 28 metals, its plasma frequencies missed the measured ones by 13% in the median and were mostly too high, most of all in the magnets Fe and FeSn, at 1.7 and 2.6 times the measured."}, "notes": ["BoltzTraP2 interpolated the bands from 2770 irreducible k-points. The sums over the Fermi surface are at 300 K, without spin–orbit coupling. The plasma frequency is Drude's, unscreened. All electrons are taken to have one mean free path λ, which isn't calculated. Correlations that make electrons heavier are left out."], "values": {"plasma_frequency_eV": 2.27, "rms_fermi_velocity_1e5_m_per_s": 3.18, "resistivity_times_mean_free_path_1e-16_ohm_m2": 32.4, "lowest_plasma_frequency_eV": 1.86, "highest_plasma_frequency_eV": 2.61, "resistivity_times_mean_free_path_along_best_axis_1e-16_ohm_m2": 24.8, "resistivity_times_mean_free_path_along_worst_axis_1e-16_ohm_m2": 43.0}, "structure": {"cell": {"a": 17.4, "b": 5.479, "c": 12.129, "beta": 130.62}, "sites": [["Ba", "2a", 0, 0, 0], ["Ba", "4i", 0.1356, 0, 0.549], ["Ba", "4i", 0.2861, 0, 0.1483], ["Ba", "4i", 0.4357, 0, 0.7513], ["Au", "4i", 0.083, 0, 0.7896], ["Au", "4i", 0.2231, 0, 0.3602], ["O", "2b", 0, 0.5, 0]], "relaxed_in": "r²SCAN", "starting_structure": "a calculated one from the Alexandria database"}, "ground_state": {"method": "r²SCAN", "program": "dft", "energy_above_hull_meV_per_atom": 90, "magnetic_order": "none"}, "notes_on_the_results": {"notes": ["The plasma frequency is 2.61 eV at 12° from c, 2.26 along b and 1.86 at 12° from the normal to the bc plane, with a root mean square of 2.27. On their own k-mesh, these sums have 0.71 states per eV and atom at the Fermi level.", "The resistivity times λ is 24.8 × 10⁻¹⁶ Ω m² at 14° from c, 34.5 along b and 43.0 at 14° from the normal to the bc plane, with a harmonic mean of 32.4."]}, "run_times": {"this_property": ["r²SCAN single point with band energies, 11 runs (12 atoms, 120 k-points): from 14 s (bands at 55 k-points) to 62 s (bands at 923 k-points) on 16 vCPUs (AMD EPYC), summing to 7.6 min.", "BoltzTraP2, band interpolation and Boltzmann transport, 5 runs (12 atoms, 8 bands): from 2 s (55 irreducible k-points) to 29 s (2,770 irreducible k-points) on 4 vCPUs (AMD EPYC), summing to 42 s.", "Together these used 2.1 vCPU-hours."]}}